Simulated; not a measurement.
{"formula": "Bi12SiO20", "space_group": "I23", "property": "point defect", "of": {"defect": "P on Si's site"}, "method": {"name": "DD-RSH-CAM supercell at one k-point, with the atoms held where r²SCAN left them after a search in PBEsol, and corrected for its size", "program": "VASP 6.6.1, with our DFT code for the band gap and the permittivities, and pydefect 0.10.1 for the correction", "known_error": "Seventeen donors' levels were 0.19 eV from measured ones on average, but the six deeper than 0.1 eV were 0.4 off and the worst 1.7."}, "notes": ["Charges from +1 to −1 were calculated, in a supercell of 66 atoms whose images lie 10.1 Å apart. There, at one mean-value k-point, away from Γ, VASP relaxed nine defect structures with PBEsol, and then, with r²SCAN, the best at each charge that the defect held. A relaxation stops, often at its first step in the second functional, once it is predicted to gain under 4 meV more in the first or 8 meV in the second, and that gain is counted. One that runs out of steps may have up to 50 meV left. The size correction (after Kumagai and Oba) uses a static permittivity of 42.", "VASP then ran DD-RSH-CAM on four of the defect's structures and on the perfect cell, with the atoms held. Those are the states that were stable in r²SCAN or might become so, and the hybrid hasn't tested any other charge. The valence-band top is the perfect cell's highest level, moved by r²SCAN's step from its k-point to the true top, and the gap of 4.3 eV is DD-RSH-CAM's by our DFT code. These values leave out spin–orbit coupling, which narrows the ground state's gap by 0.35 eV. DD-RSH-CAM's share of exact exchange falls from 100% at short range to 18% at long range, which is the inverse of the crystal's electronic permittivity, and is half way between at 0.4 Å.", "Only the nearest neighbours are listed, so longer bonds may be left out.", "The remaining notes are on the crystal's structure and ground state.", "With spin–orbit coupling a gap in r²SCAN is usually too narrow, so it needn't be nearer the real one than the gap without."], "caution": "Some of these results are doubtful; see the notes after them.", "structure": {"cell": {"a": 10.147}, "sites": [["Bi", "24f", 0.0162, 0.1759, 0.3178], ["Si", "2a", 0, 0, 0], ["O", "8c", 0.1972, 0.1972, 0.1972], ["O", "8c", 0.4061, 0.4061, 0.4061], ["O", "24f", 0.0136, 0.3667, 0.7503]], "relaxed_in": "r²SCAN", "starting_structure": "a measured one from the Crystallography Open Database"}, "values": {"host_band_gap_eV": 4.27, "stable_charges": [1, 0], "transition_levels": [{"charges": "+1/0", "above_valence_band_eV": 4.27, "below_conduction_band_eV": 0.0, "kind": "shallow donor"}]}, "ground_state": {"method": "r²SCAN", "program": "our DFT code", "energy_above_hull_meV_per_atom": 0, "magnetic_order": "none"}, "notes_on_the_results": {"notes": ["As the Fermi level rises through the gap, the defect's charge goes from +1 to 0. (+1/0) is shallow: no deeper state of its electron was found, and a hydrogen-like model with a calculated band mass of 1.2 free-electron masses binds it by under 0.01 eV. No negative state was found to be stable in the gap.", "Counting from the valence-band top, the study from r²SCAN's energies, in HSE06's gap of 3.6 eV, has (+1/0) shallow, under 0.01 eV from the conduction-band bottom by a hydrogen-like model.", "At a charge of +1, it has 4 O at 1.55 Å, where Si had 4 O at 1.65 Å.", "These further numbers aren't settled. Another state at a charge of 0 isn't counted, since some of the charge is in a band. If it is counted, then by DD-RSH-CAM's own states, at +1, 0 and −1, (+1/0) lies 0.00 eV inside the conduction band. The energy of so spread an electron depends on the cell. At its one k-point, the perfect crystal's lowest empty level lies 0.24 eV above the conduction-band bottom, and the electron gains up to 0.32 eV by exchange with itself.", "A shallow level's depth isn't the hybrid's own, since the model takes its mass and permittivity from the study in r²SCAN. In our tests on nine oxides of Zn, Cd or main-group metals, DD-RSH-CAM's gap was always wider than the measured one, by 0.7 eV on average. So this gap may be too wide, and levels may lie nearer one edge or both than is given.", "The remaining notes are on the crystal's structure and ground state.", "The ground state's band edges weren't searched for again with spin–orbit coupling, so its gap with that may be too wide.", "Without spin–orbit coupling, a wide gap in r²SCAN of an oxide of Bi is typically within about 10% of the measured edge of absorption."]}, "run_times": {"this_property": ["Our DFT code, r²SCAN DFPT permittivity and Born charges with their ground state (33 atoms, 3×3×3 k-mesh, further k-points of its own for the field's response): 54 s on 16 vCPUs (AMD EPYC).", "Our DFT code, RPA@r²SCAN dielectric matrix at one q-point with its ground state (33 atoms, 1 k-point, 2,179 empty bands, 100 eV screening cutoff): 66 s on 16 vCPUs (AMD EPYC).", "Our DFT code, DD-RSH-CAM single point (33 atoms, 3×3×3 k-mesh): 83 s on 16 vCPUs (AMD EPYC).", "Our DFT code, DD-RSH-CAM's screened stand-in single point with band energies (33 atoms, 3×3×3 k-mesh, bands at 2 k-points): 2.9 min on 16 vCPUs (AMD EPYC).", "Our DFT code, r²SCAN single point (33 atoms, 5×5×5 k-mesh): 23 s on 16 vCPUs (AMD EPYC).", "Our DFT code, HSE06 single point with band energies (33 atoms, 3×3×3 k-mesh, bands at 2 k-points): 2.2 min on 16 vCPUs (AMD EPYC).", "Our DFT code, r²SCAN single point with band energies (33 atoms, 32 k-points, bands at 4 k-points): 27 s on 4 vCPUs (AMD EPYC).", "Our DFT code, r²SCAN DFPT Γ-point phonons, permittivity and Born charges with their ground state (33 atoms, 3×3×3 k-mesh, further k-points of its own for the field's response): 2.7 min on 16 vCPUs (AMD EPYC).", "pydefect, finite-size charge corrections, 10 runs: 2 to 3 s each on 4 vCPUs, summing to 28 s.", "Its runs, timed or not, include those on the perfect crystal, and the semilocal search for the defect's structures."]}}